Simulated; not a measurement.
{"formula": "PtSi", "space_group": "Pnma", "property": "relaxed structure and ground state", "method": {"name": "PBE", "program": "dft", "in_general": "The crystal is relaxed with density functional theory in a plane-wave PAW code, using PBE, a GGA functional, with spin. DFT starts from a learned potential's guess (PET-MAD or PET-OMat) where that lies near the starting structure, and from the starting structure too where the guess goes far. A few collinear magnetic orders are tried wherever a moment survives, and the relaxation keeps the starting symmetry unless such an order lowers it. All this is at 0 K, for perfectly ordered crystals, without zero-point energy, spin–orbit coupling, a Hubbard U or long-range dispersion forces."}, "values": {"volume_Å3_per_atom": 15.38, "density_g_per_cm3": 12.04, "formation_energy_eV_per_atom": -0.667, "band_gap_eV": 0.0, "magnetic_order": "none"}, "structure": {"cell": {"a": 5.657, "b": 3.634, "c": 5.986}, "sites": [["Pt", "4c", 0.006, 0.25, 0.1936], ["Si", "4c", 0.3217, 0.25, 0.9168]], "relaxed_in": "PBE", "starting_structure": "a measured one from the Crystallography Open Database", "before_relaxation": {"space_group": "Pnma", "cell": {"a": 5.577, "b": 3.587, "c": 5.916}, "sites": [["Pt", "4c", 0.0044, 0.25, 0.1922], ["Si", "4c", 0.323, 0.25, 0.917]]}}, "measured": ["Measured at an unlisted temperature: a = 5.577 Å, b = 3.587 Å and c = 5.916 Å (Graeber et al., Acta Crystallographica B 29, 1991, 1973; COD 2106969). The relaxed volume is 4.0% larger. In the measured cell, the relaxed fractional coordinates put every atom within 0.02 Å of its measured place."], "notes_on_the_results": {"notes": ["Relaxed PtSi: space group Pnma, 8 atoms in the primitive cell, 15.38 Å³ per atom, 12.04 g/cm³", "Neighbours: Pt has 6 Si at 2.44 to 2.68 Å and 4 Pt (2 at 2.91 and 2 at 2.95 Å). Si has 6 Pt at 2.44 to 2.68 Å and 2 Si at 2.89 Å.", "Formation energy: −0.667 eV per atom, from fcc Pt (space group Fm-3m) and Si (space group Fd-3m).", "Magnetism: no moments. No lower state came from starting with parallel spins.", "Band gap (PBE): none, so it is a metal. Its electrons could fill whole bands, but these overlap the next by at least 1.54 eV. The density of states at the Fermi level, averaged over about 0.1 eV, is 0.24 per eV per atom."]}, "run_times": {"this_calculation": ["PBE single point, 5 runs (8 atoms): from 5 s (72 k-points, spin-polarised) to 11 s (756 k-points) on 4 vCPUs (Intel Xeon), summing to 44 s.", "PBE relaxation (8 atoms, 320 k-points, 7 steps): 30 s on 4 vCPUs (Intel Xeon).", "PBE relaxation (8 atoms, 756 k-points, 4 steps): 7 s on 16 vCPUs (Intel Xeon).", "PBE single point with band energies (8 atoms, 350 k-points, bands at 307 k-points): 17 s on 4 vCPUs (Intel Xeon).", "Together these used 7.9 vCPU-minutes."]}}